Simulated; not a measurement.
{"formula": "Li4Zn(NH2)6", "space_group": "C222_1", "property": "spin–orbit splittings at the band edges", "method": {"name": "r²SCAN with spin–orbit coupling", "program": "dft", "known_error": "In our tests on 11 semiconductors with no atom heavier than tellurium, r²SCAN's split-off energies were typically 5% under the measured ones (in Carrier and Wei, arXiv:cond-mat/0403409), while its gaps are usually too narrow, and its spin splittings have had only one test against measurement (Sakano et al., arXiv:1205.3005)."}, "notes": ["The bands, and so the gap, were made self-consistent with spin–orbit coupling, with no atom moved.", "The remaining notes are on the crystal's structure and ground state.", "The gap in r²SCAN is typically 20 to 30% too narrow, by our tests."], "structure": {"cell": {"a": 4.896, "b": 15.46, "c": 9.91}, "sites": [["Li", "4a", 0.0034, 0, 0], ["Li", "4b", 0, 0.3418, 0.25], ["Li", "4b", 0, 0.8409, 0.25], ["Li", "4b", 0, 0.9978, 0.25], ["Zn", "4b", 0, 0.1699, 0.25], ["N", "8c", 0.2028, 0.0867, 0.3738], ["N", "8c", 0.2387, 0.0812, 0.8683], ["N", "8c", 0.2492, 0.2529, 0.148], ["H", "8c", 0.0745, 0.2814, 0.6365], ["H", "8c", 0.0862, 0.4533, 0.3835], ["H", "8c", 0.0981, 0.4205, 0.8466], ["H", "8c", 0.1783, 0.2584, 0.0518], ["H", "8c", 0.2181, 0.1185, 0.4636], ["H", "8c", 0.2323, 0.1198, 0.9519]], "relaxed_in": "r²SCAN", "starting_structure": "a calculated one from the Materials Project"}, "values": {"r²SCAN_gap_without_the_coupling_eV": 3.36, "r²SCAN_gap_with_the_coupling_eV": 3.36, "valence_top_at": "Γ", "conduction_bottom_at": "Γ", "valence_spin_splitting_meV": 0, "valence_spin_splitting_coefficient_α_eV_Å": "under 0.05", "conduction_spin_splitting_meV": 0, "conduction_spin_splitting_coefficient_α_eV_Å": "under 0.05"}, "ground_state": {"method": "r²SCAN", "program": "dft", "energy_above_hull_meV_per_atom": 0, "magnetic_order": "none"}, "notes_on_the_results": {"notes": ["Without the coupling, neither edge is a threefold level that lies clear of the other bands, so no split-off energy is given.", "Spins at the valence edge: the band's two branches lie within 1 meV of each other. Near Γ they have no splitting that is linear in k, or one with a coefficient under 0.05 eV Å.", "Spins at the conduction edge: the band's two branches lie within 1 meV of each other. Near Γ they have no splitting that is linear in k, or one with a coefficient under 0.05 eV Å."]}, "run_times": {"this_property": ["r²SCAN+SOC single point with band energies (46 atoms, 45 k-points, with a search for the band edges over many further k-points): 80 s on 16 vCPUs (AMD EPYC)."]}}